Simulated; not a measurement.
{"formula": "Sc3RhGaAl2Ge2", "space_group": "Amm2", "property": "phonon-limited electrical resistivity", "method": {"name": "Harmonic phonons and their coupling to the electrons by linear response in r²SCAN, without spin–orbit coupling, and then the Boltzmann equation, whose result our own script scales to the converged plasma energy", "program": "dft", "known_error": "In our tests it gave 0.35 to 1.6 times the measured resistivities of 37 compounds, and typically 0.85 times."}, "notes": ["Ga and Al are ordered here on sites with like surroundings, over which a real sample may mix them at random. The resistivity is the ordered model's. Scattering by disorder is left out, and can far outweigh the phonons', so the disordered alloy's may be many times higher.", "The mesh of phonons stands for a supercell 11 Å wide. The electrons' smearing of 0.4 eV, with which the phonons were calculated, can hide a weak charge-density wave. For the sums over the Fermi surface, the phonons and their coupling were interpolated onto a much denser mesh.", "The resistivity that is given without an axis is the inverse of the conductivity's mean over directions, the mean free path is a mean too, and the plasma energy a root mean square.", "In our tests on 20 superconductors, λ in r²SCAN was typically 1.5 times the value inferred from experiment."], "caution": "Some of these results are doubtful; see the notes after them.", "values": {"resistivity_300K_microohm_cm": 44, "resistivity_by_axis_300K_microohm_cm": {"a": 43, "b": 44, "c": 45}, "resistivity_rise_300K_percent_per_K": 0.38, "resistivity_77K_microohm_cm": 5.3, "resistivity_of_8nm_wire_along_best_of_three_axes_300K_microohm_cm": 60, "current_weighted_mean_free_path_300K_nm": 7.9, "drude_lifetime_300K_fs": 15, "electronic_thermal_conductivity_by_wiedemann_franz_300K_W_per_m_K": 17, "plasma_energy_eV": 2.7, "plasma_energy_by_axis_eV": {"a": 2.9, "b": 2.7, "c": 2.6}, "root_mean_square_fermi_speed_1e6_m_per_s": 0.41, "states_of_both_spins_at_fermi_level_per_eV_per_atom": 0.29, "electron_phonon_coupling_lambda": 0.29, "transport_electron_phonon_coupling": 0.31, "phonon_energy_below_which_half_of_the_transport_coupling_lies_meV": 23, "phonon_energy_below_which_half_of_the_resistivity_at_77K_lies_meV": 19}, "structure": {"cell": {"a": 4.059, "b": 11.485, "c": 6.669}, "sites": [["Sc", "2a", 0, 0, 0], ["Sc", "4d", 0, 0.2066, 0.3763], ["Rh", "2a", 0, 0, 0.5891], ["Ga", "2b", 0.5, 0, 0.3445], ["Al", "4e", 0.5, 0.1175, 0.7033], ["Ge", "4e", 0.5, 0.168, 0.0831]], "relaxed_in": "r²SCAN", "starting_structure": "a calculated one from the Open Quantum Materials Database"}, "ground_state": {"method": "r²SCAN", "program": "dft", "energy_above_hull_meV_per_atom": 0, "magnetic_order": "none"}, "notes_on_the_results": {"notes": ["In μΩ cm, the resistivity is 1207 times the transport coupling, λ_tr, over the square of the plasma energy in eV, times 0.93 for how fully 300 K excites the phonons, and times 0.94 for the rest: the current favours the states that scatter least, and the bands change within kT of the Fermi level. The rise with temperature and the value at 77 K are by Ziman's formula, which at 77 K lay 10 to 80% above the full Boltzmann equation in our tests.", "The wire is a square one along a, the best of three directions at right angles, whose walls scatter every electron diffusely. Wires in other directions may differ: in our two tests on cubic metals, they gave up to 7% more in NiAl, and about twice as much in ReO₃.", "The mean free path isn't scaled to the converged plasma energy, and its convergence with the mesh for the Fermi surface wasn't checked. With an eighth of the points on the mesh for the Fermi surface, the resistivity comes out 2% lower, and changes by up to 3% along single directions, and the wire's differs by 2%. The full mesh's density of states is within 3% of the converged one. The phonons' own mesh wasn't refined. The phonons were calculated directly at none of the wavevectors that would double the primitive cell, so an instability there could be missed."]}, "run_times": {"this_property": ["r²SCAN single point, 2 runs (9 atoms): 10 s (60 k-points) and 37 s (576 k-points) on 4 vCPUs (Intel Xeon).", "r²SCAN relaxation (9 atoms, 240 k-points, 4 steps): 10 s on 16 vCPUs (Intel Xeon).", "r²SCAN DFPT electron–phonon coupling with its ground state, Boltzmann resistivity and Eliashberg equations (9 atoms, 243 k-points, 9-point q-mesh, 4,608-point fine k- and q-mesh): 38 min on 60 vCPUs (Intel Xeon).", "Together these used 39 vCPU-hours."]}}